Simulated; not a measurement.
{"formula": "ZrBrCl2", "space_group": "Amm2", "property": "refractive index and optical absorption", "method": {"name": "r²SCAN+rVV10 by independent particles, moved to HSE06's gap, without excitons, local fields, phonons or spin–orbit coupling", "program": "dft", "known_error": "In our tests on 54 crystals with direct gaps over 1.2 eV, it missed the refractive index measured below the gap by 3% on average, while Abbe numbers were about a quarter too high, and absorption near the edge was often only half the measured."}, "notes": ["Coordinates of k are in the reciprocal axes of the conventional cell."], "caution": "Some of these results are doubtful; see the notes after them.", "structure": {"cell": {"a": 6.107, "b": 11.449, "c": 6.439}, "sites": [["Zr", "4c", 0.242, 0, 0], ["Br", "4d", 0, 0.1685, 0.1715], ["Cl", "2a", 0, 0, 0.6805], ["Cl", "2b", 0.5, 0, 0.3137], ["Cl", "4e", 0.5, 0.1521, 0.8381]], "relaxed_in": "r²SCAN+rVV10", "starting_structure": "a calculated one from the Open Quantum Materials Database"}, "values": {"refractive_index_at_long_wavelengths": 2.74, "electronic_permittivity": 8.76, "refractive_index_at_589_nm": 1.54, "refractive_index_at_589_nm_by_polarisation": {"along a": 0.65, "along b": 2.0, "along c": 1.96}, "birefringence_at_long_wavelengths": 2.395, "birefringence_at_589_nm": 1.357, "abbe_number": null, "onset_of_direct_absorption_at_1_per_μm_eV": 1.15, "onset_above_band_gap_eV": 0.19, "onset_of_direct_absorption_at_10_per_μm_eV": 1.22, "direct_absorption_at_589_nm_per_μm": 22, "efficiency_of_an_ideal_solar_cell_0.5_μm_thick_by_direct_absorption_percent": 27.2}, "ground_state": {"method": "r²SCAN+rVV10", "program": "dft", "energy_above_hull_meV_per_atom": 12, "magnetic_order": "none"}, "notes_on_the_results": {"notes": ["Every transition is moved up by 0.50 eV, which makes the least direct gap 0.99 eV, as in HSE06. The band gap in HSE06 is 0.96 eV, and without phonons nothing is absorbed between the two.", "The transition across r²SCAN+rVV10's least direct gap, at the zone-boundary point k = (0.5, 1, 0), is forbidden or nearly so: its Kane energy 2|p|²/m is under 0.01 eV. The first transition at that point whose mean Kane energy is 1 eV or more lies 0.34 eV higher.", "Some polarisation reaches 1 per μm at 1.12 eV, and at 3.29 eV all of them do, a spread of 2.17 eV. By axis, it is first reached at 1.12 eV along a, 3.22 eV along b and 3.29 eV along c.", "Up to 8 eV, the mean ε₂, smoothed by 0.1 eV, has peaks of 25 at 1.3 eV and 4.1 at 5.3 eV.", "Light of 589 nm lies above the direct gap, so the index there is the real part of a complex one, which we haven't tested and which can change fast with the wavelength. The mean index doesn't rise from 656 nm to 486, where it is 1.63 and 1.47, so it has no Abbe number.", "The mean indices, the absorption, its onsets and the efficiency are from n and k averaged over the three principal polarisations, whose permittivities are the eigenvalues of the complex tensor. The electronic permittivity is the mean of those eigenvalues in the static limit, and so needn't be the mean index squared. At 589 nm the three polarisations have indices of 0.65, 1.96 and 2.00, and coefficients 4πk/λ of 65, 0.26 and 0.27 per μm. Where the polarisations differ much, a real film or powder can be far from their mean, depending on its grains' size and orientation. For the first polarisation, ε₁ is negative, and a flat face would reflect 78% of the light, so the coefficient says how fast light dies away inside the crystal, and not how much of a beam is absorbed. Strong transitions at lower photon energies push at least one polarisation's ε₁ near or below zero there. Local fields and those transitions' lifetimes would move and weaken that resonance, so the values at this wavelength are only rough.", "Sunlight (AM1.5G) offers 50.2 mA/cm² above the band gap of 0.96 eV, of which a film 500 nm thick on a mirror, with no reflection at its front, absorbs 43.9. With only the radiative loss of a perfect absorber with that gap, a film's efficiency would be 27.2%. That is as uncertain as the absorption near the edge.", "The shift exceeds the gap that it corrects, so the strength of the absorption near the edge is uncertain. Local fields would lower the index and the absorption most for light polarised perpendicular to its chains.", "The onsets share the error of HSE06's gap. In our tests on 27 semiconductors to which it gave under 1 eV, HSE06 missed the measured gap by 0.2 eV on average.", "The remaining notes are on the crystal's structure and ground state.", "In r²SCAN+rVV10, a gap as narrow as this crystal's is often half the real one, or less."]}, "run_times": {"this_property": ["HSE06 single point with band energies (8 atoms, 90 k-points, bands at 6 k-points): 22 s on 16 vCPUs (Intel Xeon).", "r²SCAN+rVV10 single point with independent-particle optics (8 atoms, 144 k-points, 36-point k-mesh for the optics, 84 bands, k·p interpolation between the k-points): 67 s on 4 vCPUs (Intel Xeon).", "r²SCAN+rVV10 single point with independent-particle optics (8 atoms, 144 k-points, 1 k-point for the optics, 21 empty bands): 23 s on 4 vCPUs (AMD EPYC).", "Together these used 12 vCPU-minutes."]}}